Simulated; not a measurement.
{"formula": "ThBi2", "space_group": "P4/nmm", "property": "orbital make-up of the electronic states", "method": {"name": "r²SCAN+rVV10, with Löwdin's projections of the states", "program": "our DFT code", "known_error": "In our tests on 61 crystals, our DFT code and VASP agreed within 0.05 eV on a centre and 1 point on a share nine times in ten, but another choice of orbitals often changes a share by 10 to 60% of itself, and typically moves a centre by 0.1 eV, or by 0.3 for an early metal's d and 0.7 for a metal's p."}, "notes": ["Our DFT code projects the states on free atoms' orbitals, made orthogonal by Löwdin's method, and our own script averages over energy, so counts and shares are approximate.", "A shell's centre is the mean energy of the middle 80% of its filled states, over all its element's atoms, and its marks are the means around their 10% and 90% points. Its count includes its share of the bonds, so a formally empty shell has one too.", "Energies are from the Fermi level, and states are counted down to −12 eV, or −17 for Th 6d, Bi 6s and Bi 6p. A shell may have gaps between its marks, so its centre is a mean and needn't be a level. Weight in a distant band can pull a mark far out, and the centre too.", "Densities of states are of both spins, and are converged to about 5%, except beside narrow peaks and in dips. Those at the Fermi level are averaged over about 0.1 eV, so beside a steep edge they take in its tail.", "The rest of the states lies in shells that aren't named, such as most elements' outer s, or in no orbital, as between the atoms. Most metals' empty p shells aren't projected on, so their neighbours' counts and shares take in part of that weight.", "The d shell of Th is wide enough to take in part of the neighbours' states, so its weight in the filled states and at the Fermi level can be too high.", "The f shell of Th is empty in the free atom, so its count is mixed in from other states, and its weight in the filled states and at the Fermi level depends much on the projection.", "These states are calculated without spin–orbit coupling, which would split Bi 6p, Th 5f and Th 6d."], "caution": "The crystal's structure or ground state is in some doubt; see the notes after the results.", "values": {"filled_shells": {"Th 6d": {"electrons_per_atom": 2.7, "centre_eV": null, "lower_mark_eV": null, "upper_mark_eV": -0.8}, "Th 5f": {"electrons_per_atom": 0.5, "centre_eV": -1.18, "lower_mark_eV": -4.2, "upper_mark_eV": -0.3}, "Bi 6s": {"electrons_per_atom": 1.7, "centre_eV": -10.62, "lower_mark_eV": -12.1, "upper_mark_eV": -7.9}, "Bi 6p": {"electrons_per_atom": 3.3, "centre_eV": -2.29, "lower_mark_eV": -4.6, "upper_mark_eV": -0.7}}, "states_at_the_fermi_level_per_eV_per_atom": 0.35, "mean_states_per_eV_per_atom_in_ranges_from_the_fermi_level": {"−1.5 to 0 eV": 0.72, "−0.3 to 0 eV": 0.35, "0 to 0.3 eV": 0.32, "0 to 1.5 eV": 0.42}, "shares_at_the_fermi_level_percent": {"Bi 6p": 58, "Th 5f": 18, "Th 6d": 17, "Bi 6s": 4, "the rest": 4}, "states_at_the_fermi_level_per_eV_per_atom_of_its_element": {"Th 6d": 0.17, "Th 5f": 0.19, "Bi 6s": 0.019, "Bi 6p": 0.3}}, "structure": {"origin_choice": 2, "cell": {"a": 4.519, "c": 9.321}, "sites": [["Th", "2c", 0.25, 0.25, 0.2797], ["Bi", "2a", 0.75, 0.25, 0], ["Bi", "2c", 0.25, 0.25, 0.637]], "relaxed_in": "r²SCAN+rVV10", "starting_structure": "a measured one from the Crystallography Open Database"}, "ground_state": {"method": "r²SCAN+rVV10", "program": "our DFT code", "energy_above_hull_meV_per_atom": 0, "magnetic_order": "none"}, "notes_on_the_results": {"notes": ["Part of Th 6d lies far down, among the s bands, which pull its lower mark down to −8.5 eV, and can pull its centre too, which comes out at −2.48 eV, so neither is given as a value.", "Within 1.5 eV of the Fermi level the density of states, per eV and atom and averaged over about 0.1 eV, is highest (1.19) at −0.85 eV. It stays above half of that from −1.08 to −0.38 eV. Within 1.5 eV of the Fermi level it is lowest (0.28) at +0.85 eV.", "The remaining notes are on the crystal's structure and ground state.", "Learned potentials relaxed some other structures of this formula and put them higher, and DFT didn't calculate them, so one may still be lower."]}, "run_times": {"this_property": ["Our DFT code, r²SCAN+rVV10 single point with density of states (6 atoms, 256 k-points, 1,575-point k-mesh for the density of states): 11 s on 16 vCPUs (AMD EPYC)."]}}